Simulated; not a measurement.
{"formula": "Rb2SiSe2S", "space_group": "C2/m", "property": "band gap", "method": {"name": "HSE06, without phonons or spin–orbit coupling, but for the values that name the coupling", "program": "dft", "known_error": "In our tests on 150 semiconductors to which it gave 1 to 4 eV, HSE06 missed the measured gap by 0.3 eV on average, and was up to about 1 eV too narrow in ionic ones."}, "notes": ["Coordinates of k are in the reciprocal axes of the conventional cell."], "structure": {"cell": {"a": 13.671, "b": 6.968, "c": 9.832, "beta": 125.86}, "sites": [["Rb", "4i", 0.0814, 0, 0.3564], ["Rb", "4i", 0.2976, 0, 0.1838], ["Si", "4i", 0.3881, 0, 0.825], ["Se", "4i", 0.2069, 0, 0.7744], ["Se", "4i", 0.3926, 0, 0.6033], ["S", "4g", 0, 0.267, 0]], "relaxed_in": "r²SCAN+rVV10", "starting_structure": "a calculated one, made by putting other elements into a structure from the Materials Project or the Crystallography Open Database and relaxing it with the learned potential PET-OMat"}, "values": {"band_gap_eV": 3.47, "gap_type": "direct", "valence_top_at": "zone-boundary point k = (1, 0, −0.5)", "conduction_bottom_at": "zone-boundary point k = (1, 0, −0.5)", "least_direct_gap_eV": 3.47, "band_gap_with_spin_orbit_eV": 3.46}, "ground_state": {"method": "r²SCAN+rVV10", "program": "dft", "energy_above_hull_meV_per_atom": 0, "band_gap_eV": 2.84, "magnetic_order": "none"}, "notes_on_the_results": {"notes": ["The valence bands are as high at Γ, to within 0.01 eV.", "The gap with spin–orbit coupling is HSE06's, less the 0.01 eV that the coupling takes from the gap in r²SCAN on this structure."]}, "run_times": {"this_property": ["HSE06 single point with band energies (12 atoms, 30 k-points, bands at 4 k-points): 15 s on 16 vCPUs (AMD EPYC).", "r²SCAN single point, 2 runs (12 atoms): 8 s (30 k-points) and 24 s (108 k-points) on 4 vCPUs.", "r²SCAN single point with band energies (12 atoms, 30 k-points, bands at 62 k-points): 9 s on 16 vCPUs (AMD EPYC).", "r²SCAN single point with band energies (12 atoms, 30 k-points, bands at 10 k-points): 8 s on 4 vCPUs (AMD EPYC).", "r²SCAN+SOC single point with band energies (12 atoms, 30 k-points, with a search for the band edges over many further k-points): 14 s on 16 vCPUs (AMD EPYC).", "Together these used 13 vCPU-minutes.", "Of these, the runs added for a study of the band edges with spin–orbit coupling (methods run: r²SCAN, r²SCAN+SOC) used 8.8 vCPU-minutes.", "A calculation may also rest on runs that weren't added for it."]}}